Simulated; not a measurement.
{"material": "amorphous SiO₂/largely crystalline HfO₂ with an oxide layer of 50% Al and 50% Y", "family": "dipole layers between amorphous silica and largely crystalline hafnia", "design": {"dopant": "Y", "codopant": "Al", "share": 50}, "added_cations_1e14_per_cm2": {"Al": 3.63, "Y": 3.63}, "method": "Learned potentials made this structure. NEP89 quenched the two films, and PET-MAD relaxed them, and then, with every mass set to 25 u, melted the middle of the stack at 5000 K, held it at 3200 K for 4.5 ps, cooled it to 1400 K in 9 ps and then to 100 K, and relaxed it. r²SCAN at 500 eV (PAW, Γ point, dipole correction) then relaxed it for up to 12 steps, towards 0.12 eV/Å. Atoms tagged 0 stayed where the potentials put them, and those tagged 2 moved as one body. The undoped stacks' and crystalline oxides' values were calculated beforehand in the DFT code, with the same PAW files. A threshold shift is the vacuum step of a blank, which is the same stack with a layer of HfO₂, less this stack's.", "check_against_measurements": "This method missed its check: for six elements, differences between mean shifts were 0.32 V off, where 0.25 was allowed and predicting no change gives 0.44. That supports a large change's direction, and not its size. The other quantities are unchecked. Measured with Al alone, in other stacks: +40 mV for each 10¹⁴/cm² (Suarez-Segovia et al., IEEE Electron Device Letters), and +0.12 V for 0.56 nm of its oxide (Zheng et al., IEEE Transactions on Electron Devices, 2022). Measured with Y alone, in other stacks: −0.14 V for 0.1 nm of its oxide, and −0.22 V for 0.7 nm (Zheng et al., IEEE Transactions on Electron Devices, 2022).", "limits": "There is no silicon channel, gate metal or fixed charge, and the layer was put at the interface by hand. The potentials have no explicit long-range electrostatics. PET-MAD's energies favour large dipoles more than r²SCAN's do, so it probably exaggerates differences between layers. The slab's free faces can set its gap. The melt's height is fixed by an assumed volume for each oxide, which the added thickness mostly repeats.", "note": "This is one small glass. Its step scatters from glass to glass by 0.6 to 1.2 V, depending on the layer, so only the mean of many is a prediction. A state's shares are as the DFT code divides it among the atoms, and another division would give other shares.", "zero_of_the_shifts": "The blank only adds HfO₂ to HfO₂, which should shift nothing, yet its vacuum step lies 0.26 ± 0.05 V from that of the stack with no layer, for an unknown cause. So the zero of these shifts is unsure by about that much, and those from the blank were mostly more negative than the measured ones. This layer's mean shift is negative from the blank and positive from the stack with no layer, so the calculation doesn't show which way it moves a threshold.", "threshold_shift_of_all_cells_V": {"mean": -0.181, "standard_error": 0.07, "cells": 128, "mean_from_the_stack_with_no_layer": 0.084}, "r2SCAN": {"vacuum_step_hafnia_less_silica_eV": -2.386, "slab_gap_eV": 3.142, "highest_filled_state_shares": {"O": 0.95, "Si": 0.03, "Hf": 0.0, "Al": 0.0, "Y": 0.01}, "lowest_empty_state_shares": {"O": 0.4, "Si": 0.0, "Hf": 0.6, "Al": 0.0, "Y": 0.0}, "threshold_shift_V": 1.331, "largest_force_left_eV_per_angstrom": 0.06, "dopants": {"Al": {"effective_coordination_number": 4.55, "oxygen_bond_angstrom": 1.838, "share_of_its_oxygens_on_Si": 0.44, "share_of_its_oxygens_on_Hf": 0.72}, "Y": {"effective_coordination_number": 4.69, "oxygen_bond_angstrom": 2.248, "share_of_its_oxygens_on_Si": 0.5, "share_of_its_oxygens_on_Hf": 0.6}}, "Si_O_Si_bridges": 38, "oxygens_on_one_Si": 20, "O_O_bonds": 0}, "structure_from_the_learned_potentials": {"cell_angstrom": [10.5, 10.5, 29.0], "elements": "O Si O O O Si Si Si Si O O Si O O Si O O Si O O O Si O O O O O Si Si Si O O O O O Si O Si O Si O O O Si Si O O O Si Si O O Si O Si O O O O O O Si O O Si O O O O O O Si Hf O O Hf O Hf O Hf O O Hf O Hf O O O O O Hf Hf Hf O O Hf O O O Hf O Hf O Hf O O O O Hf Hf Hf Hf O Hf O O O Hf O O O O O Hf O Hf O O O O Hf O O O O Hf O O O O O Hf O O Al O O O Y O O Al O O O Y O Y Y O Al O Al O", "tags": "00010110100001111010110111100011010001011100000110011110100001100101011122221121112222111111222122112222111122111222211221212211111221112122221111111111111111111111", "positions_angstrom": [[9.705, 2.914, 5.417], [5.353, 4.503, 6.828], [2.316, 9.972, 5.942], [6.272, 3.689, 10.706], [0.91, 6.389, 7.757], [7.28, 7.099, 12.423], [6.698, 9.667, 10.988], [0.956, 6.766, 6.158], [3.91, 8.196, 16.089], [6.154, 0.969, 8.023], [7.594, 1.298, 5.855], [10.492, 2.656, 8.567], [0.578, 3.699, 7.472], [7.391, 8.91, 9.74], [4.846, 2.876, 11.01], [1.662, 7.358, 10.065], [1.916, 10.128, 10.555], [9.18, 1.547, 6.193], [5.322, 10.156, 10.315], [6.654, 5.392, 6.448], [3.488, 7.562, 12.717], [4.173, 2.229, 16.941], [1.204, 1.643, 8.945], [3.744, 3.922, 11.439], [8.324, 6.632, 13.53], [7.652, 0.411, 11.501], [1.278, 3.337, 12.092], [7.882, 5.614, 7.454], [3.874, 9.891, 6.478], [2.011, 6.292, 8.943], [4.034, 5.209, 14.126], [6.087, 6.371, 9.794], [5.508, 2.968, 6.311], [3.573, 9.726, 15.69], [10.183, 0.298, 5.844], [0.75, 9.684, 6.407], [4.953, 0.424, 5.775], [7.422, 7.312, 9.632], [9.308, 1.839, 7.792], [4.493, 6.672, 13.489], [6.682, 8.637, 12.251], [6.92, 0.704, 14.618], [0.666, 5.363, 5.335], [6.073, 1.426, 6.457], [3.725, 6.947, 6.64], [9.153, 5.271, 6.609], [5.13, 4.514, 8.449], [1.851, 4.843, 9.717], [0.765, 4.331, 10.838], [10.303, 4.247, 6.15], [4.221, 5.457, 6.183], [10.163, 3.453, 9.954], [0.928, 0.106, 9.413], [9.784, 9.425, 12.413], [6.298, 4.772, 9.507], [3.804, 10.355, 8.042], [9.928, 0.235, 10.169], [2.442, 7.147, 5.704], [4.506, 8.368, 6.403], [0.769, 9.697, 8.04], [0.193, 8.203, 5.941], [10.323, 8.909, 13.906], [5.662, 6.43, 19.541], [7.91, 7.113, 8.104], [4.909, 0.551, 8.992], [2.532, 7.378, 16.268], [7.689, 4.542, 8.675], [4.45, 1.921, 9.758], [3.37, 6.848, 8.237], [5.16, 2.124, 12.461], [8.121, 6.818, 11.029], [9.316, 0.298, 11.637], [0.946, 6.572, 23.226], [0.937, 2.57, 21.658], [0.945, 5.095, 21.843], [4.443, 1.318, 23.239], [8.76, 0.793, 17.874], [1.174, 10.477, 19.29], [2.695, 5.421, 23.659], [8.274, 0.288, 15.904], [9.77, 4.147, 13.841], [10.035, 5.618, 15.904], [6.193, 3.981, 22.132], [6.195, 0.169, 23.665], [0.942, 1.314, 23.238], [7.941, 10.348, 21.844], [2.697, 9.179, 19.956], [1.225, 9.701, 14.094], [2.535, 3.996, 20.072], [6.925, 6.08, 16.731], [1.058, 5.496, 19.746], [4.363, 8.076, 19.542], [7.944, 6.57, 23.229], [4.44, 7.818, 21.651], [0.943, 10.35, 21.837], [5.091, 1.733, 19.6], [2.692, 2.611, 23.613], [7.939, 2.571, 21.653], [0.318, 7.386, 13.617], [5.431, 5.052, 15.697], [6.196, 7.861, 23.606], [7.943, 1.319, 23.237], [4.444, 10.346, 21.85], [2.693, 3.979, 22.137], [7.064, 1.235, 19.604], [1.101, 10.128, 17.357], [2.947, 6.48, 19.533], [5.158, 1.152, 17.624], [6.193, 9.233, 22.134], [9.692, 9.235, 22.123], [8.766, 4.048, 15.761], [1.886, 0.287, 15.667], [0.399, 1.959, 18.988], [4.444, 6.566, 23.234], [2.687, 7.864, 23.604], [9.686, 2.615, 23.615], [7.939, 7.821, 21.644], [1.115, 6.107, 16.858], [2.837, 1.254, 19.518], [9.694, 5.426, 23.657], [4.443, 5.094, 21.844], [4.88, 8.136, 17.457], [9.694, 7.866, 23.594], [4.316, 4.975, 19.222], [4.44, 2.567, 21.654], [2.692, 9.232, 22.129], [4.6, 3.055, 15.628], [1.557, 1.976, 14.346], [9.708, 4.391, 20.005], [4.035, 3.116, 18.355], [7.859, 9.775, 19.07], [9.695, 0.171, 23.654], [6.194, 5.419, 23.657], [7.24, 9.427, 17.061], [5.908, 6.284, 12.788], [8.866, 2.364, 19.124], [2.689, 0.169, 23.658], [5.97, 3.763, 19.93], [7.943, 5.098, 21.841], [0.946, 7.82, 21.64], [6.19, 2.612, 23.608], [9.692, 3.983, 22.138], [7.856, 7.704, 18.694], [0.308, 6.788, 18.476], [9.892, 5.879, 13.2], [9.349, 9.34, 15.092], [8.324, 3.739, 17.82], [0.081, 5.548, 11.636], [3.284, 3.213, 13.368], [5.954, 9.337, 19.944], [9.164, 2.131, 15.442], [2.073, 2.72, 18.692], [7.009, 3.988, 14.842], [9.744, 9.774, 19.921], [4.899, 7.331, 15.026], [7.212, 2.212, 13.303], [9.512, 1.592, 12.614], [7.762, 5.645, 19.237], [1.763, 8.385, 11.778], [4.351, 5.318, 17.278], [6.74, 7.746, 17.285], [1.445, 4.437, 17.954], [0.213, 2.671, 13.378], [2.579, 1.881, 16.883]]}, "structure_after_r2SCAN": {"cell_angstrom": [10.5, 10.5, 29.0], "elements": "O Si O O O Si Si Si Si O O Si O O Si O O Si O O O Si O O O O O Si Si Si O O O O O Si O Si O Si O O O Si Si O O O Si Si O O Si O Si O O O O O O Si O O Si O O O O O O Si Hf O O Hf O Hf O Hf O O Hf O Hf O O O O O Hf Hf Hf O O Hf O O O Hf O Hf O Hf O O O O Hf Hf Hf Hf O Hf O O O Hf O O O O O Hf O Hf O O O O Hf O O O O Hf O O O O O Hf O O Al O O O Y O O Al O O O Y O Y Y O Al O Al O", "tags": "00010110100001111010110111100011010001011100000110011110100001100101011122221121112222111111222122112222111122111222211221212211111221112122221111111111111111111111", "positions_angstrom": [[9.705, 2.914, 5.417], [5.353, 4.503, 6.828], [2.316, 9.972, 5.942], [6.313, 3.637, 10.678], [0.91, 6.389, 7.757], [7.384, 7.101, 12.396], [6.648, 9.642, 10.967], [0.956, 6.766, 6.158], [3.987, 8.342, 15.782], [6.154, 0.969, 8.023], [7.594, 1.298, 5.855], [10.492, 2.656, 8.567], [0.578, 3.699, 7.472], [7.314, 8.892, 9.71], [4.828, 2.892, 10.928], [1.609, 7.368, 10.028], [1.899, 10.165, 10.551], [9.18, 1.547, 6.193], [5.272, 10.168, 10.336], [6.654, 5.392, 6.448], [3.694, 7.676, 12.362], [4.248, 2.341, 16.621], [1.204, 1.643, 8.945], [3.804, 4.026, 11.328], [8.428, 6.685, 13.518], [7.628, 0.387, 11.402], [1.312, 3.305, 11.973], [7.882, 5.614, 7.454], [3.874, 9.891, 6.478], [2.011, 6.292, 8.943], [3.965, 5.366, 13.924], [6.111, 6.343, 9.844], [5.508, 2.968, 6.311], [3.632, 9.86, 15.374], [10.183, 0.298, 5.844], [0.75, 9.684, 6.407], [4.953, 0.424, 5.775], [7.428, 7.3, 9.624], [9.308, 1.839, 7.792], [4.556, 6.754, 13.248], [6.696, 8.604, 12.23], [7.031, 0.912, 14.34], [0.666, 5.363, 5.335], [6.073, 1.426, 6.457], [3.725, 6.947, 6.64], [9.153, 5.271, 6.609], [5.13, 4.514, 8.449], [1.867, 4.845, 9.692], [0.776, 4.362, 10.805], [10.303, 4.247, 6.15], [4.221, 5.457, 6.183], [10.145, 3.495, 9.936], [0.92, 0.104, 9.387], [9.711, 9.323, 12.278], [6.304, 4.759, 9.501], [3.804, 10.355, 8.042], [9.891, 0.184, 10.059], [2.442, 7.147, 5.704], [4.506, 8.368, 6.403], [0.769, 9.697, 8.04], [0.193, 8.203, 5.941], [10.32, 8.925, 13.77], [5.735, 6.569, 19.178], [7.91, 7.113, 8.104], [4.909, 0.551, 8.992], [2.622, 7.508, 15.986], [7.689, 4.542, 8.675], [4.42, 1.938, 9.696], [3.37, 6.848, 8.237], [5.116, 2.143, 12.369], [8.196, 6.836, 10.992], [9.284, 0.211, 11.521], [1.035, 6.708, 22.862], [1.026, 2.705, 21.294], [1.035, 5.231, 21.478], [4.533, 1.454, 22.874], [8.809, 0.895, 17.617], [1.242, 10.614, 19.007], [2.784, 5.557, 23.294], [8.305, 0.382, 15.641], [9.514, 3.972, 13.45], [10.334, 5.464, 15.218], [6.282, 4.117, 21.768], [6.285, 0.305, 23.3], [1.031, 1.45, 22.874], [8.031, 10.484, 21.48], [2.778, 9.313, 19.614], [1.177, 9.81, 13.886], [2.59, 4.125, 19.705], [7.011, 6.214, 16.42], [1.128, 5.606, 19.33], [4.424, 8.197, 19.187], [8.033, 6.706, 22.864], [4.529, 7.954, 21.286], [1.033, 10.486, 21.472], [5.152, 1.841, 19.268], [2.782, 2.747, 23.248], [8.028, 2.707, 21.288], [0.425, 7.433, 13.595], [5.538, 5.178, 15.355], [6.285, 7.997, 23.242], [8.032, 1.455, 22.872], [4.534, 10.482, 21.485], [2.783, 4.115, 21.772], [7.106, 1.351, 19.312], [1.153, 10.22, 17.099], [3.005, 6.605, 19.168], [5.252, 1.277, 17.292], [6.282, 9.368, 21.77], [9.782, 9.371, 21.758], [8.854, 3.997, 15.469], [1.916, 0.384, 15.413], [0.474, 2.085, 18.672], [4.533, 6.701, 22.869], [2.776, 8.0, 23.239], [9.775, 2.751, 23.25], [8.028, 7.956, 21.279], [1.244, 6.156, 16.39], [2.93, 1.386, 19.212], [9.784, 5.562, 23.292], [4.532, 5.23, 21.479], [4.948, 8.279, 17.142], [9.783, 8.002, 23.229], [4.399, 5.104, 18.869], [4.529, 2.703, 21.289], [2.781, 9.368, 21.764], [4.612, 3.202, 15.322], [1.559, 2.048, 14.185], [9.798, 4.516, 19.654], [4.116, 3.239, 18.024], [7.928, 9.879, 18.769], [9.784, 0.307, 23.29], [6.283, 5.555, 23.292], [7.242, 9.566, 16.793], [6.035, 6.218, 12.785], [8.921, 2.471, 18.837], [2.778, 0.305, 23.293], [6.061, 3.907, 19.582], [8.032, 5.234, 21.477], [1.035, 7.956, 21.276], [6.28, 2.748, 23.243], [9.781, 4.119, 21.773], [7.946, 7.824, 18.365], [0.313, 6.777, 17.957], [9.991, 5.854, 13.284], [9.333, 9.349, 14.944], [8.4, 3.845, 17.525], [0.215, 5.576, 11.707], [3.283, 3.288, 13.237], [6.022, 9.447, 19.609], [9.386, 2.141, 15.32], [2.165, 2.826, 18.346], [7.057, 3.968, 14.672], [9.83, 9.864, 19.606], [4.966, 7.486, 14.737], [7.273, 2.379, 12.937], [9.543, 1.484, 12.482], [7.826, 5.752, 18.866], [1.808, 8.404, 11.717], [4.474, 5.449, 16.943], [6.801, 7.87, 16.978], [1.576, 4.537, 17.546], [0.194, 2.617, 13.183], [2.657, 1.972, 16.608]]}, "run_times": ["melt and quench of 2 cells with the learned potential PET-MAD, 64 runs (164 atoms): 1,967 to 5,320 s each on 4 vCPUs (AMD EPYC, Intel Xeon).", "r²SCAN relaxation, 128 runs (164 atoms): 101 to 835 s each on 16 vCPUs (AMD EPYC, Intel Xeon).", "HSE06 single point, 4 runs (164 atoms): 487 to 615 s each on 16 vCPUs (AMD EPYC)."]}